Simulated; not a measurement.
{"series": "on amorphous SiO₂ with 4.1 OH per nm²: Si₂Cl₆ loses one Cl after another, the first as it arrives from the gas", "what_changes": "the number of ligands already lost", "about": "These values are gathered from the members' own records, and the series may have further members that aren't given here. A pair of members is compared in the methods that have both. The methods disagree on it if two put it in opposite orders, each by more than any stated margin, and it's otherwise too close to tell if one is within that margin. Signs are counted likewise. A percentage is null where the mean size is within the margin. Agreement between methods doesn't show that they're right.", "quantities": [{"quantity": "the barrier from the lowest earlier minimum on the surface to the saddle, in eV", "methods_and_checks": ["Plane-wave PAW DFT on slabs in the DFT code, with no zero-point terms. A learned potential proposed the structures, r²SCAN+rVV10 converged them, and any other method is a single point on those. This sort of step missed our check against measurements. Against 4 measured apparent activation energies, of silanes with silica's OH and of water with Al–CH₃, with zero-point terms added, r²SCAN+rVV10 was off by 0.27 eV on average (31% of their mean size), and too low in 2. On the same structures the error was 0.26 eV (30%) in HSE06-D3(BJ), 0.28 eV (33%) in rev-vdW-DF2, 0.48 eV (56%) in RPBE. Of 5 differences over 0.3 eV between those cases, r²SCAN+rVV10 had the right sign in 3, and was off by 0.45 eV (55%) on average. One reference was measured in supercritical CO₂, and one is our slope through two measured rates. No barrier of a metal precursor, or on a nitride, was checked. As a rough test of energies, one molecule's ligand exchanges in r²SCAN+rVV10 released this share of a whole cycle's measured heat, which includes the film's condensation: 72% for Al₂O₃. RPBE has no dispersion term, so can put a state that dispersion binds, as it does a large adsorbed molecule, far too high. The methods' agreement is therefore also counted without it. A value “on a cluster” is a hybrid's on the slab, corrected to the named method on a cluster that is cut from it, and so isn't independent of that hybrid's."], "members": [{"member": "0", "note": "It lies at whichever site of one amorphous patch its own search chose, so a difference from another member can be that of their sites.", "r²SCAN+rVV10": 0.86, "CCSD(T) on a cluster": 0.95, "HSE06-D3(BJ)": 0.94, "rev-vdW-DF2": 0.84, "RPBE": 1.06, "ωB97M-V": 0.85}, {"member": "1", "note": "Its own record lists a doubt. Its step draws two distant sites together, and its energies may be far lower at a closer pair. Its first exchange was kept to paired silanols, and so may be at another site than that exchange's own record has. It lies at whichever site of one amorphous patch its own search chose, so a difference from another member can be that of their sites.", "r²SCAN+rVV10": 1.64, "CCSD(T) on a cluster": 1.78, "HSE06-D3(BJ)": 1.8, "rev-vdW-DF2": 1.6, "RPBE": 1.63, "ωB97M-V": 1.68}, {"member": "2", "note": "Its own record lists a doubt. Its step draws two distant sites together, and its energies may be far lower at a closer pair. Its first exchange was kept to paired silanols, and so may be at another site than that exchange's own record has. It lies at whichever site of one amorphous patch its own search chose, so a difference from another member can be that of their sites.", "r²SCAN+rVV10": 2.76, "CCSD(T) on a cluster": 2.92, "HSE06-D3(BJ)": 2.96, "rev-vdW-DF2": 2.65, "RPBE": 2.72, "ωB97M-V": 2.84}], "agreement": {"margin": 0.03, "all methods but CCSD(T) on a cluster and RPBE": {"on_each_member's_sign": {"agree": 3, "disagree": 0}, "on_each_pair's_order": {"agree": 3, "disagree": 0}}, "all methods": {"on_each_member's_sign": {"agree": 3, "disagree": 0}, "on_each_pair's_order": {"agree": 3, "disagree": 0}}, "HSE06-D3(BJ) against r²SCAN+rVV10": {"on_each_member's_sign": {"agree": 3, "disagree": 0}, "on_each_pair's_order": {"agree": 3, "disagree": 0}, "mean_difference": 0.147, "mean_absolute_difference_as_percent_of_the_mean_size": 8.4, "mean_absolute_difference_in_changes_between_members_as_percent_of_their_mean_size": 6.3}, "rev-vdW-DF2 against r²SCAN+rVV10": {"on_each_member's_sign": {"agree": 3, "disagree": 0}, "on_each_pair's_order": {"agree": 3, "disagree": 0}, "mean_difference": -0.0567, "mean_absolute_difference_as_percent_of_the_mean_size": 3.2, "mean_absolute_difference_in_changes_between_members_as_percent_of_their_mean_size": 4.7}, "ωB97M-V against r²SCAN+rVV10": {"on_each_member's_sign": {"agree": 3, "disagree": 0}, "on_each_pair's_order": {"agree": 3, "disagree": 0}, "mean_difference": 0.0367, "mean_absolute_difference_as_percent_of_the_mean_size": 2.5, "mean_absolute_difference_in_changes_between_members_as_percent_of_their_mean_size": 4.7}, "CCSD(T) on a cluster against r²SCAN+rVV10": {"on_each_member's_sign": {"agree": 3, "disagree": 0}, "on_each_pair's_order": {"agree": 3, "disagree": 0}, "mean_difference": 0.13, "mean_absolute_difference_as_percent_of_the_mean_size": 7.4, "mean_absolute_difference_in_changes_between_members_as_percent_of_their_mean_size": 3.7}, "RPBE against r²SCAN+rVV10": {"on_each_member's_sign": {"agree": 3, "disagree": 0}, "on_each_pair's_order": {"agree": 3, "disagree": 0}, "mean_difference": 0.05, "mean_absolute_difference_as_percent_of_the_mean_size": 4.8, "mean_absolute_difference_in_changes_between_members_as_percent_of_their_mean_size": 12.6}}}, {"quantity": "the largest rise on the whole way from the reactants to the products, any desorption included, in eV", "methods_and_checks": ["Plane-wave PAW DFT on slabs in the DFT code, with no zero-point terms. A learned potential proposed the structures, r²SCAN+rVV10 converged them, and any other method is a single point on those. This sort of step missed our check against measurements. Against 4 measured apparent activation energies, of silanes with silica's OH and of water with Al–CH₃, with zero-point terms added, r²SCAN+rVV10 was off by 0.27 eV on average (31% of their mean size), and too low in 2. On the same structures the error was 0.26 eV (30%) in HSE06-D3(BJ), 0.28 eV (33%) in rev-vdW-DF2, 0.48 eV (56%) in RPBE. Of 5 differences over 0.3 eV between those cases, r²SCAN+rVV10 had the right sign in 3, and was off by 0.45 eV (55%) on average. One reference was measured in supercritical CO₂, and one is our slope through two measured rates. No barrier of a metal precursor, or on a nitride, was checked. As a rough test of energies, one molecule's ligand exchanges in r²SCAN+rVV10 released this share of a whole cycle's measured heat, which includes the film's condensation: 72% for Al₂O₃. RPBE has no dispersion term, so can put a state that dispersion binds, as it does a large adsorbed molecule, far too high. The methods' agreement is therefore also counted without it. A value “on a cluster” is a hybrid's on the slab, corrected to the named method on a cluster that is cut from it, and so isn't independent of that hybrid's."], "members": [{"member": "0", "note": "It lies at whichever site of one amorphous patch its own search chose, so a difference from another member can be that of their sites.", "r²SCAN+rVV10": 0.86, "CCSD(T) on a cluster": 0.95, "HSE06-D3(BJ)": 0.94, "rev-vdW-DF2": 0.84, "RPBE": 1.53, "ωB97M-V": 0.86}, {"member": "1", "note": "Its own record lists a doubt. Its step draws two distant sites together, and its energies may be far lower at a closer pair. Its first exchange was kept to paired silanols, and so may be at another site than that exchange's own record has. It lies at whichever site of one amorphous patch its own search chose, so a difference from another member can be that of their sites.", "r²SCAN+rVV10": 1.64, "CCSD(T) on a cluster": 1.78, "HSE06-D3(BJ)": 1.8, "rev-vdW-DF2": 1.6, "RPBE": 1.63, "ωB97M-V": 1.68}, {"member": "2", "note": "Its own record lists a doubt. Its step draws two distant sites together, and its energies may be far lower at a closer pair. Its first exchange was kept to paired silanols, and so may be at another site than that exchange's own record has. It lies at whichever site of one amorphous patch its own search chose, so a difference from another member can be that of their sites.", "r²SCAN+rVV10": 2.76, "CCSD(T) on a cluster": 2.92, "HSE06-D3(BJ)": 2.96, "rev-vdW-DF2": 2.65, "RPBE": 2.72, "ωB97M-V": 2.84}], "agreement": {"margin": 0.03, "all methods but CCSD(T) on a cluster and RPBE": {"on_each_member's_sign": {"agree": 3, "disagree": 0}, "on_each_pair's_order": {"agree": 3, "disagree": 0}}, "all methods": {"on_each_member's_sign": {"agree": 3, "disagree": 0}, "on_each_pair's_order": {"agree": 3, "disagree": 0}}, "HSE06-D3(BJ) against r²SCAN+rVV10": {"on_each_member's_sign": {"agree": 3, "disagree": 0}, "on_each_pair's_order": {"agree": 3, "disagree": 0}, "mean_difference": 0.147, "mean_absolute_difference_as_percent_of_the_mean_size": 8.4, "mean_absolute_difference_in_changes_between_members_as_percent_of_their_mean_size": 6.3}, "rev-vdW-DF2 against r²SCAN+rVV10": {"on_each_member's_sign": {"agree": 3, "disagree": 0}, "on_each_pair's_order": {"agree": 3, "disagree": 0}, "mean_difference": -0.0567, "mean_absolute_difference_as_percent_of_the_mean_size": 3.2, "mean_absolute_difference_in_changes_between_members_as_percent_of_their_mean_size": 4.7}, "ωB97M-V against r²SCAN+rVV10": {"on_each_member's_sign": {"agree": 3, "disagree": 0}, "on_each_pair's_order": {"agree": 3, "disagree": 0}, "mean_difference": 0.04, "mean_absolute_difference_as_percent_of_the_mean_size": 2.3, "mean_absolute_difference_in_changes_between_members_as_percent_of_their_mean_size": 4.2}, "CCSD(T) on a cluster against r²SCAN+rVV10": {"on_each_member's_sign": {"agree": 3, "disagree": 0}, "on_each_pair's_order": {"agree": 3, "disagree": 0}, "mean_difference": 0.13, "mean_absolute_difference_as_percent_of_the_mean_size": 7.4, "mean_absolute_difference_in_changes_between_members_as_percent_of_their_mean_size": 3.7}, "RPBE against r²SCAN+rVV10": {"on_each_member's_sign": {"agree": 3, "disagree": 0}, "on_each_pair's_order": {"agree": 3, "disagree": 0}, "mean_difference": 0.207, "mean_absolute_difference_as_percent_of_the_mean_size": 13.7, "mean_absolute_difference_in_changes_between_members_as_percent_of_their_mean_size": 37.4}}}, {"quantity": "the reaction energy, in eV", "methods_and_checks": ["Plane-wave PAW DFT on slabs in the DFT code, with no zero-point terms. A learned potential proposed the structures, r²SCAN+rVV10 converged them, and any other method is a single point on those. This sort of step missed our check against measurements. Against 4 measured apparent activation energies, of silanes with silica's OH and of water with Al–CH₃, with zero-point terms added, r²SCAN+rVV10 was off by 0.27 eV on average (31% of their mean size), and too low in 2. On the same structures the error was 0.26 eV (30%) in HSE06-D3(BJ), 0.28 eV (33%) in rev-vdW-DF2, 0.48 eV (56%) in RPBE. Of 5 differences over 0.3 eV between those cases, r²SCAN+rVV10 had the right sign in 3, and was off by 0.45 eV (55%) on average. One reference was measured in supercritical CO₂, and one is our slope through two measured rates. No barrier of a metal precursor, or on a nitride, was checked. As a rough test of energies, one molecule's ligand exchanges in r²SCAN+rVV10 released this share of a whole cycle's measured heat, which includes the film's condensation: 72% for Al₂O₃. RPBE has no dispersion term, so can put a state that dispersion binds, as it does a large adsorbed molecule, far too high. The methods' agreement is therefore also counted without it. A value “on a cluster” is a hybrid's on the slab, corrected to the named method on a cluster that is cut from it, and so isn't independent of that hybrid's."], "members": [{"member": "0", "note": "It lies at whichever site of one amorphous patch its own search chose, so a difference from another member can be that of their sites.", "r²SCAN+rVV10": -0.67, "HSE06-D3(BJ)": -0.8, "rev-vdW-DF2": -0.6, "RPBE": 0.09, "ωB97M-V": -0.73}, {"member": "1", "note": "Its own record lists a doubt. Its step draws two distant sites together, and its energies may be far lower at a closer pair. In RPBE another of its products lies lower. Its first exchange was kept to paired silanols, and so may be at another site than that exchange's own record has. It lies at whichever site of one amorphous patch its own search chose, so a difference from another member can be that of their sites.", "r²SCAN+rVV10": 0.93, "HSE06-D3(BJ)": 0.97, "rev-vdW-DF2": 0.8, "RPBE": 0.38, "ωB97M-V": 0.87}, {"member": "2", "note": "Its own record lists a doubt. Its step draws two distant sites together, and its energies may be far lower at a closer pair. Its first exchange was kept to paired silanols, and so may be at another site than that exchange's own record has. It lies at whichever site of one amorphous patch its own search chose, so a difference from another member can be that of their sites.", "r²SCAN+rVV10": 2.09, "CCSD(T) on a cluster": 2.0, "HSE06-D3(BJ)": 2.24, "rev-vdW-DF2": 2.01, "RPBE": 1.74, "ωB97M-V": 2.06}], "agreement": {"margin": 0.03, "all methods but RPBE and CCSD(T) on a cluster": {"on_each_member's_sign": {"agree": 3, "disagree": 0}, "on_each_pair's_order": {"agree": 3, "disagree": 0}}, "all methods": {"on_each_member's_sign": {"agree": 2, "disagree": 1}, "on_each_pair's_order": {"agree": 3, "disagree": 0}}, "HSE06-D3(BJ) against r²SCAN+rVV10": {"on_each_member's_sign": {"agree": 3, "disagree": 0}, "on_each_pair's_order": {"agree": 3, "disagree": 0}, "mean_difference": 0.02, "mean_absolute_difference_as_percent_of_the_mean_size": 8.7, "mean_absolute_difference_in_changes_between_members_as_percent_of_their_mean_size": 10.1}, "rev-vdW-DF2 against r²SCAN+rVV10": {"on_each_member's_sign": {"agree": 3, "disagree": 0}, "on_each_pair's_order": {"agree": 3, "disagree": 0}, "mean_difference": -0.0467, "mean_absolute_difference_as_percent_of_the_mean_size": 7.6, "mean_absolute_difference_in_changes_between_members_as_percent_of_their_mean_size": 7.2}, "ωB97M-V against r²SCAN+rVV10": {"on_each_member's_sign": {"agree": 3, "disagree": 0}, "on_each_pair's_order": {"agree": 3, "disagree": 0}, "mean_difference": -0.05, "mean_absolute_difference_as_percent_of_the_mean_size": 4.1, "mean_absolute_difference_in_changes_between_members_as_percent_of_their_mean_size": 1.1}, "RPBE against r²SCAN+rVV10": {"on_each_member's_sign": {"agree": 2, "disagree": 1}, "on_each_pair's_order": {"agree": 3, "disagree": 0}, "mean_difference": -0.0467, "mean_absolute_difference_as_percent_of_the_mean_size": 45.0, "mean_absolute_difference_in_changes_between_members_as_percent_of_their_mean_size": 47.5}}}]}